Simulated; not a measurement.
{"formula": "Ga2SbAs", "space_group": "P-4m2", "property": "point defect", "of": {"defect": "Sb on As's site"}, "method": {"name": "r²SCAN+rVV10 supercell at one k-point, searched from several starting structures in PBEsol, corrected for its size, and set against HSE06's band edges", "program": "VASP 6.6.1, with our DFT code for the band edges and the permittivity, and pydefect 0.10.1 for the correction", "known_error": "This sort of defect wasn't checked systematically, but donors' levels deeper than 0.1 eV were 0.4 eV from measured ones on average, and anion vacancies' 0.6 eV; formation energies were 0.5 eV off for Schottky and Frenkel pairs, nearly all in halides, and a like calculation of neutral oxygen vacancies was 0.8 eV off."}, "notes": ["Charges from +2 to −2 were calculated, in a supercell of 48 atoms whose images lie 11.0 Å apart. There, at one mean-value k-point, away from Γ, VASP relaxed 13 defect structures with PBEsol, and then, with r²SCAN+rVV10, the best at each charge that the defect held. A relaxation stops, often at its first step in the second functional, once it is predicted to gain under 4 meV more in the first or 8 meV in the second, and that gain is counted. One that runs out of steps may have up to 50 meV left. The size correction (after Kumagai and Oba) uses a static permittivity of 15.9. Across a direct gap of only 0.32 eV that permittivity may be too large, and so the correction too small.", "An electron that might trap itself beside it wasn't sought. Only the nearest neighbours are listed, so longer bonds may be left out.", "The remaining notes are on the crystal's structure and ground state.", "The ground state's two gaps alone don't show whether spin–orbit coupling has inverted the bands.", "With spin–orbit coupling a gap in r²SCAN+rVV10 is usually too narrow, unless the bands are inverted, so it needn't be nearer the real one than the gap without."], "caution": "Some of these results are doubtful; see the notes after them.", "structure": {"cell": {"a": 4.157, "c": 5.88}, "sites": [["Ga", "2g", 0, 0.5, 0.2672], ["Sb", "1a", 0, 0, 0], ["As", "1c", 0.5, 0.5, 0.5]], "relaxed_in": "r²SCAN+rVV10", "starting_structure": "an ordered model of a disordered alloy, made by putting other elements into a structure from the Materials Project or the Crystallography Open Database and relaxing it with the learned potential PET-OMat"}, "values": {"host_band_gap_eV": 0.66, "stable_charges": [0], "transition_levels": [], "formation_energy_with_fermi_level_at_valence_band_top_eV": {"0": -0.04}, "formation_energy_with_fermi_level_in_mid_gap_eV": -0.04, "growth_for_these_energies": {"favours_the_defect": "most", "chemical_potentials_from_elements_at_0_K_eV": {"Sb": 0.0, "As": -0.47}, "in_equilibrium_with": ["the phases into which the crystal would decompose, in its place", "solid GaSb from the Materials Project"]}}, "ground_state": {"method": "r²SCAN+rVV10", "program": "our DFT code", "energy_above_hull_meV_per_atom": 35, "magnetic_order": "none"}, "notes_on_the_results": {"notes": ["Aligned by the mean electrostatic potential, HSE06's valence-band top lies 0.14 eV below r²SCAN+rVV10's, and its conduction-band bottom 0.24 eV above r²SCAN+rVV10's, whose gap is 0.28 eV with the supercell's settings. These values leave out spin–orbit coupling, which narrows the ground state's gap by 0.18 eV. Unless it is said below, a deep level stays put while those edges move, so its depth changes by that edge's shift.", "The defect is neutral at every Fermi level, with no level in the gap.", "At a charge of 0, it has 4 Ga at 2.62 Å, where As had 4 Ga at 2.49 Å.", "These energies put the crystal 35 meV per atom above its competing phases of other formulas, so it is taken as level with them, which narrows the chemical potentials' range or fixes them.", "When neutral it costs about nothing, so it mixes freely with the host.", "The remaining notes are on the crystal's structure and ground state.", "In r²SCAN+rVV10, a gap as narrow as this crystal's is often half the real one, or less."]}, "run_times": {"this_property": ["Our DFT code, r²SCAN single point, 2 runs (4 atoms): 5 s (96 k-points) and 7 s (392 k-points) on 4 vCPUs (AMD EPYC).", "Our DFT code, r²SCAN single point with band energies, 4 runs (4 atoms): from 7 s (216 k-points, bands at 13 k-points) to 9 s (216 k-points, bands at 138 k-points) on 4 vCPUs (AMD EPYC), summing to 30 s.", "Our DFT code, HSE06 single point with band energies (4 atoms, 245 k-points, bands at 3 k-points): 44 s on 16 vCPUs (AMD EPYC).", "Our DFT code, r²SCAN DFPT Γ-point phonons, permittivity and Born charges with their ground state (4 atoms, 392 k-points, 4,400-point k-mesh for the density and further k-points of its own for the field's response): 47 s on 16 vCPUs (AMD EPYC).", "pydefect, finite-size charge corrections, 12 runs: 2 to 3 s each on 4 vCPUs (AMD EPYC), summing to 30 s.", "Its runs, timed or not, include those on the perfect crystal, and any on an element, but not those behind its hull of competing phases."]}}